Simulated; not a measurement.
{"formula": "CH14CoN11O7", "space_group": "I4_1md", "property": "electric field gradients and quadrupole couplings", "method": {"name": "r²SCAN+rVV10", "program": "dft", "known_error": "In our tests on 74 crystals, 83 quadrupole couplings of various elements lay typically 10% from the measured ones, and within 25% four times in five, though small ones can be far off."}, "notes": ["The gradients are for atoms at rest. Vzz is the tensor's principal value of largest size. A coupling is the size of eQVzz/h, for the isotope's tabulated quadrupole moment Q (Stone, IAEA, INDC(NDS)-0833, 2021). A site's number counts its element's sites in the structure's order.", "Our tests had no ²H, and no ¹⁴N in a molecule. Where water or a CH₃, NH₃ or NH₄ group turns, a measured coupling is an average, and can be far smaller.", "The remaining notes are on the crystal's structure and ground state.", "In a crystal of molecules, the gap in r²SCAN+rVV10 was typically 35 to 45% narrower than by G₀W₀ in our tests."], "caution": "Some of these results are doubtful; see the notes after them.", "structure": {"cell": {"a": 7.778, "c": 18.923}, "sites": [["Co", "4a", 0, 0, -0.0004], ["C", "4a", 0, 0, 0.4471], ["O", "4a", 0, 0, 0.7049], ["O", "8b", 0, 0.3601, 0.8029], ["O", "8b", 0, 0.362, 0.116], ["O", "8b", 0, 0.3624, 0.3841], ["N", "4a", 0, 0, 0.1014], ["N", "4a", 0, 0, 0.5228], ["N", "4a", 0, 0, 0.8982], ["N", "8b", 0, 0.357, 0.6585], ["N", "8b", 0, 0.4143, 0.5928], ["N", "16c", 0.1732, 0.3196, 0.249], ["H", "8b", 0, 0.1004, 0.6742], ["H", "16c", 0.1332, 0.2954, 0.0019], ["H", "16c", 0.157, 0.2375, 0.2905], ["H", "16c", 0.1634, 0.2481, 0.2039]], "relaxed_in": "r²SCAN+rVV10", "starting_structure": "a measured one from the Crystallography Open Database"}, "values": {"sites": {"Co": {"Vzz_1e21_V_per_m2": -1.02, "asymmetry": 0.13, "Vzz_axis": "at right angles to c", "isotope": "59Co", "quadrupole_coupling_size_MHz": 10.4, "highest_NQR_line_MHz": 2.22}, "C": {"Vzz_1e21_V_per_m2": 1.48, "asymmetry": 0.08}, "O1": {"Vzz_1e21_V_per_m2": -13.4, "asymmetry": 0.91, "isotope": "17O", "quadrupole_coupling_size_MHz": 8.28, "highest_NQR_line_MHz": 2.22}, "O2": {"Vzz_1e21_V_per_m2": -22.3, "asymmetry": 0.67, "isotope": "17O", "quadrupole_coupling_size_MHz": 13.8, "highest_NQR_line_MHz": 3.86}, "O3": {"Vzz_1e21_V_per_m2": -20.4, "asymmetry": 0.63, "isotope": "17O", "quadrupole_coupling_size_MHz": 12.6, "highest_NQR_line_MHz": 3.55}, "O4": {"Vzz_1e21_V_per_m2": -20.3, "asymmetry": 0.64, "isotope": "17O", "quadrupole_coupling_size_MHz": 12.6, "highest_NQR_line_MHz": 3.53}, "N1": {"Vzz_1e21_V_per_m2": -7.68, "asymmetry": 0.22, "isotope": "14N", "quadrupole_coupling_size_MHz": 3.79, "highest_NQR_line_MHz": 3.05}, "N2": {"Vzz_1e21_V_per_m2": -1.72, "asymmetry": 0.26, "isotope": "14N", "quadrupole_coupling_size_MHz": 0.852, "highest_NQR_line_MHz": 0.695}, "N3": {"Vzz_1e21_V_per_m2": -7.58, "asymmetry": 0.22, "isotope": "14N", "quadrupole_coupling_size_MHz": 3.75, "highest_NQR_line_MHz": 3.01}, "N4": {"Vzz_1e21_V_per_m2": -8.46, "asymmetry": 0.23, "isotope": "14N", "quadrupole_coupling_size_MHz": 4.18, "highest_NQR_line_MHz": 3.38}, "N5": {"Vzz_1e21_V_per_m2": -8.99, "asymmetry": 0.49, "isotope": "14N", "quadrupole_coupling_size_MHz": 4.44, "highest_NQR_line_MHz": 3.87}, "N6": {"Vzz_1e21_V_per_m2": -2.98, "asymmetry": 0.16, "isotope": "14N", "quadrupole_coupling_size_MHz": 1.47, "highest_NQR_line_MHz": 1.16}, "H1": {"Vzz_1e21_V_per_m2": 3.78, "asymmetry": 0.09, "isotope": "2H", "quadrupole_coupling_size_MHz": 0.261, "highest_NQR_line_MHz": 0.202}, "H2": {"Vzz_1e21_V_per_m2": 3.24, "asymmetry": 0.03, "isotope": "2H", "quadrupole_coupling_size_MHz": 0.224, "highest_NQR_line_MHz": 0.17}, "H3": {"Vzz_1e21_V_per_m2": 3.3, "asymmetry": 0.05, "isotope": "2H", "quadrupole_coupling_size_MHz": 0.228, "highest_NQR_line_MHz": 0.174}, "H4": {"Vzz_1e21_V_per_m2": 3.31, "asymmetry": 0.05, "isotope": "2H", "quadrupole_coupling_size_MHz": 0.228, "highest_NQR_line_MHz": 0.174}}}, "ground_state": {"method": "r²SCAN+rVV10", "program": "dft", "energy_above_hull_meV_per_atom": 305, "magnetic_order": "none"}, "notes_on_the_results": {"notes": ["Among the atoms of Co, Vzz lies along 2 different directions.", "By Löwdin's projections, Co's d orbitals hold 7.48 electrons, and dxy + dx²−y² − (dxz + dyz)/2 − dz² is +0.01, with z along the axis of Vzz. These counts move charge from anions to cations, so they compare only between sites with like neighbours, and to about 0.03 electron. A positive imbalance makes Vzz more positive, but uneven p orbitals, which aren't counted, often outweigh it.", "Where the asymmetry is near 1, Vzz's sign and axis say little."]}, "run_times": {"this_property": ["r²SCAN+rVV10 single point with electric field gradients (68 atoms, 75 k-points): 35 s on 16 vCPUs (Intel Xeon).", "r²SCAN+rVV10 single point (68 atoms, 75 k-points): 32 s on 16 vCPUs (Intel Xeon).", "Together these used 18 vCPU-minutes."]}}